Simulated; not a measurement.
{"material": "amorphous SiO₂/largely crystalline HfO₂ with an oxide layer of 50% C and 50% Dy", "family": "dipole layers between amorphous silica and largely crystalline hafnia", "design": {"dopant": "Dy", "codopant": "C", "share": 50}, "added_cations_1e14_per_cm2": {"C": 3.63, "Dy": 3.63}, "method": "Learned potentials made this structure. NEP89 quenched the two films, and PET-MAD relaxed them, and then, with every mass set to 25 u, melted the middle of the stack at 5000 K, held it at 3200 K for 4.5 ps, cooled it to 1400 K in 9 ps and then to 100 K, and relaxed it. r²SCAN in our DFT code at 500 eV (PAW, Γ point, dipole correction) then relaxed it for up to 12 steps, towards 0.12 eV/Å. Atoms tagged 0 stayed where the potentials put them, and those tagged 2 moved as one body. The undoped stacks' and crystalline oxides' values were calculated beforehand in our DFT code, with the same PAW files. A threshold shift is the vacuum step of a blank, which is the same stack with a layer of HfO₂, less this stack's. The learned potential is poor for open 4f shells, so it melted Y in place of Dy, and only the DFT relaxation tells the two apart. There Dy is trivalent, with its 4f electrons held in the core, so their levels are left out of the gap. In trials with C alone, no chain of bonds joined the silica to the hafnia in 12 of 16 cells. The shift of such a cell is that of two separate faces with the oxide between them, and not of a bonded gate stack. About half of the carbon was free CO₂.", "check_against_measurements": {"summary": "This method missed its check against measured shifts twice. At first, against the stack with no layer, only three of La, Al, Y, Mg and Sc had the right sign, where four were asked. The blank was brought in after that, and Ti, Ta, Sr and three lanthanides were tried, the last with Y standing in for them in the melt. Differences between layers were then 0.32 V off (root mean square), where 0.25 was allowed and predicting no change gives 0.44. Against the blank, ten of the 11 shifts were too negative, and two of the three measured as positive weren't reproduced. The most negative shift was about twice the largest reported for it, and for the four new elements with negative measured shifts, differences were no better than predicting none. So the check supports a large change's direction, and not its size. Most measured doses are unknown, and two values are inferred from abstracts. The other elements, and the gap, thickness and energy, are unchecked.", "properties": {"threshold shift": {"bar": "missed, with differences between layers 0.32 V off, where 0.25 was allowed and predicting no change gives 0.44, and two of three measured positive shifts not reproduced", "least_change_taken_as_resolved": "0.75 V"}}}, "limits": "There is no silicon channel, gate metal or fixed charge, and the layer was put at the interface by hand. The potentials have no explicit long-range electrostatics. PET-MAD's energies favour large dipoles more than r²SCAN's do, so it probably exaggerates differences between layers. The slab's free faces can set its gap. The melt's height is fixed by an assumed volume for each oxide, which the added thickness mostly repeats.", "caution": "Some of these results are doubtful; see the notes after them.", "zero_of_the_shifts": "The blank only adds HfO₂ to HfO₂, which should shift nothing, yet its vacuum step lies 0.26 ± 0.05 V from that of the stack with no layer, for an unknown cause. So the zero of these shifts is unsure by about that much, and those from the blank were mostly more negative than the measured ones.", "cells": 124, "threshold_shift_V": {"mean": -0.302, "standard_error": 0.087}, "added_thickness_angstrom": {"mean": 3.135, "standard_error": 0.028}, "slab_gap_r2SCAN_plus_HSE06_opening_eV": {"mean": 4.979, "standard_error": 0.07}, "energy_per_cation_from_crystalline_oxide_eV": {"mean": -0.067, "standard_error": 0.035}, "single_cells_shifts_V": [-0.16, -0.98, -0.89, -1.79, -0.63, 1.72, 0.22, -0.48, -0.51, -1.17, -0.12, -0.99, -1.83, 1.06, 1.25, 1.94, -0.9, -0.27, -0.74, 0.28, -0.21, -0.05, 2.08, -0.54, -0.36, -0.09, 1.02, -1.84, -1.42, -0.98, -1.07, 1.1, -0.82, 0.18, -0.28, 0.04, -1.39, -0.51, -0.7, 0.46, -0.64, 0.19, -1.06, 1.2, -0.68, 0.59, 0.11, -0.52, -0.52, -1.29, -0.76, -0.12, -0.62, -0.59, 0.01, -2.25, 2.34, -1.21, -0.46, 0.28, -0.32, -0.75, 0.46, 0.54, 0.86, -0.66, -1.08, -0.95, 1.13, 1.35, -0.51, -0.2, -0.94, 0.19, -0.23, -1.67, -1.49, -0.38, -0.81, -1.34, -1.18, -1.55, -0.15, -1.21, 1.97, 0.48, 0.73, 0.49, 1.59, -0.01, -0.68, -0.09, 0.43, -1.31, 0.38, -0.17, -2.31, -1.11, 0.31, -0.14, -0.6, -0.63, -1.15, -0.7, -1.09, -1.1, -0.12, 0.11, -1.18, 1.42, 0.16, 0.05, 0.39, 0.74, -0.44, 0.67, 0.15, -2.52, -1.85, 0.31, -2.92, -0.3, 0.34, -0.46], "report": "Means over 124 cells, each ± its standard error. Learned potentials melted, quenched and relaxed them, and r²SCAN relaxed their middles further.\nLeft out: 4 because an atom of the melt reached an outer face.\nThreshold shift from the blank: −0.30 ± 0.09 V. Single cells scatter by 0.97 V, with quartiles of −0.96, −0.37 and +0.28 V.\nThat is a dipole of −0.11 ± 0.03 D for each added cation, counted positive where the hafnia's side is positive.\nFrom the stack with no layer, the shift would be −0.03 ± 0.09 V. The check against measurements didn't settle which zero is better.\nFormal ionic charges on the same atoms, with no electronic screening, would give −0.02 ± 0.30 V from the blank.\nIn 4 of the cells, HSE06 at fixed atoms moves the shift by −0.04 ± 0.01 V. That isn't included.\nNo measured shift was compared for C.\nMeasured with Dy alone, in other stacks: about −0.25 V from a 1 nm cap, of which an unknown share reached the interface (Van Elshocht et al., Journal of Vacuum Science and Technology B 27, 209, 2009).\nC: effective coordination number 2.6, with C–O bonds of 1.24 Å. Of its oxygens, 6% also bind Si and 35% Hf. Its depths have a standard deviation of 1.6 Å.\nDy: effective coordination number 5.2, with Dy–O bonds of 2.25 Å. Of its oxygens, 28% also bind Si and 56% Hf. Its depths have a standard deviation of 2.0 Å.\nAgainst the stack with no layer, Si–O–Si bridges change by +0.8 ± 0.2 a cell, and oxygens on just one Si by −1.5 ± 0.4. Against the blank, whose HfO₂ itself opens about two bridges, they change by +2.8 ± 0.2 and −5.6 ± 0.4.\nThickness added to the stack with no layer: +3.13 ± 0.03 Å. The melt was held 3.22 Å taller, by an assumed 44.3 Å³ for each added cation with its oxygen, so this thickness mostly repeats an input.\nGap of the whole slab: 4.98 ± 0.07 eV, against 5.09 in the blank. It is r²SCAN's mean of 3.92 eV, plus the 1.06 eV that HSE06 adds in 4 of the cells.\nIn r²SCAN the highest filled state lies 95% on O, with 31% in the two unmelted outer layers. In r²SCAN the lowest empty state lies 45% on O, 45% on Hf, 5% on Si, with 64% in the two unmelted outer layers. A state's shares are as our DFT code divides it among the atoms, and another division would give other shares.\nEnergy to take in a cation from CO₂ (space group 205, relaxed in r²SCAN in VASP) and Dy₂O₃ (space group 206, relaxed in r²SCAN in VASP): −0.07 ± 0.03 eV. It includes what the fast quench leaves in the glass.\nThe learned potential is poor for open 4f shells, so it melted Y in place of Dy, and only the DFT relaxation tells the two apart. There Dy is trivalent, with its 4f electrons held in the core, so their levels are left out of the gap.\nIn trials with C alone, no chain of bonds joined the silica to the hafnia in 12 of 16 cells. The shift of such a cell is that of two separate faces with the oxide between them, and not of a bonded gate stack. About half of the carbon was free CO₂.\nr²SCAN's root mean square force on the melted atoms was 0.23 eV/Å before it relaxed them. The largest force left in a cell has a median of 0.25 eV/Å, and is at most 6.53.", "notes_on_the_results": {"known_limit": "Where our DFT code holds a lanthanide's 4f shell in the core, it uses pslibrary's PAW files with an added f projector. That projector was set by agreement with VASP, so a repeat in VASP isn't wholly independent. "}, "run_times": ["melt and quench of 2 cells with the learned potential PET-MAD, 64 runs (166 atoms): 3,417 to 6,874 s each on 4 vCPUs (AMD EPYC, Intel Xeon).", "r²SCAN relaxation in our DFT code, 124 runs (166 atoms): 164 to 922 s each on 16 vCPUs (AMD EPYC, Intel Xeon).", "HSE06 single point in our DFT code, 4 runs (166 atoms): 474 to 797 s each on 16 vCPUs (AMD EPYC, Intel Xeon)."]}